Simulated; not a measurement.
{"formula": "BaPd2F11", "space_group": "I4/mcm", "property": "plasma frequency and Fermi velocity", "method": {"name": "r²SCAN", "program": "The DFT code and BoltzTraP2 26.3.1", "known_error": "In our tests on 28 metals, its plasma frequencies missed the measured ones by 13% in the median and were mostly too high, most of all in the magnets Fe and FeSn, at 1.7 and 2.6 times the measured."}, "notes": ["BoltzTraP2 interpolated the bands from 2393 irreducible k-points. The sums over the Fermi surface are at 300 K, without spin–orbit coupling. The plasma frequency is Drude's, unscreened. All electrons are taken to have one mean free path λ, which isn't calculated. Correlations that make electrons heavier are left out.", "These are the figures of the magnetic order that is given, and can change much with that order.", "The remaining notes are on the crystal's structure and ground state.", "Without a U, r²SCAN can turn an insulating oxide or halide with moments into a metal.", "r²SCAN can give a metal moments that are too large, or that the real one lacks, and can choose the wrong order."], "caution": "The crystal's structure or ground state is in some doubt; see the notes after the results.", "structure": {"cell": {"a": 9.135, "c": 11.12}, "sites": [["Ba", "4a", 0, 0, 0.25], ["Pd", "8h", 0.1538, 0.6538, 0], ["F", "4d", 0, 0.5, 0], ["F", "8h", 0.2956, 0.7956, 0], ["F", "32m", 0.0519, 0.2411, 0.3794]], "relaxed_in": "r²SCAN", "starting_structure": "a calculated one from the Alexandria database"}, "values": {"plasma_frequency_eV": 0.71, "rms_fermi_velocity_1e5_m_per_s": 0.63, "resistivity_times_mean_free_path_1e-16_ohm_m2": 65.9, "lowest_plasma_frequency_eV": 0.29, "highest_plasma_frequency_eV": 0.85, "resistivity_times_mean_free_path_along_best_axis_1e-16_ohm_m2": 47.6, "resistivity_times_mean_free_path_along_worst_axis_1e-16_ohm_m2": 283, "spin_polarisation_of_current_percent": -100}, "ground_state": {"method": "r²SCAN", "program": "dft", "energy_above_hull_meV_per_atom": 40, "magnetic_order": "ferromagnetic", "kind_of_order_is_decided_in_this_method": false}, "notes_on_the_results": {"notes": ["The plasma frequency is 0.85 eV in the ab plane and 0.29 along c, with a root mean square of 0.71.", "The resistivity times λ is 47.6 × 10⁻¹⁶ Ω m² in the ab plane and 283 along c, with a harmonic mean of 65.9.", "The mean plasma frequency is 0.02 eV for the majority spin and 0.71 eV for the minority spin, which add in squares. In these sums the two spins have 0.00 and 0.82 states per eV and atom. With one relaxation time, the current's spin polarisation is 100%, in favour of the minority spin.", "The remaining notes are on the crystal's structure and ground state.", "The magnetic order is undecided, since the lowest states are too close to rank with confidence.", "The ground state's Fermi level lies about 0.1 eV below a gap of about 1.7 eV, with 2 holes between them for every 28 atoms."]}, "run_times": {"this_property": ["r²SCAN single point with band energies, 20 runs (28 atoms, 192 k-points, spin-polarised): from 35 s (bands at 27 k-points) to 2.5 min (bands at 320 k-points) on 16 vCPUs (AMD EPYC), summing to 33 min.", "BoltzTraP2, band interpolation and Boltzmann transport, 6 runs (28 atoms): from 6 s (21 bands, 50 irreducible k-points) to 83 s (22 bands, 2,393 irreducible k-points) on 4 vCPUs (AMD EPYC), summing to 2.2 min.", "Together these used 8.9 vCPU-hours."]}}